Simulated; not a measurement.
{"guest": "O", "face": "Ni(111)", "about": "O in place of Ni, from the face inwards. That bears on whether it gathers at the face of a growing film of Ni, or is buried in it.", "method": "Plane-wave PAW DFT in VASP 6.6.1, with its usual datasets at 450 eV. rev-vdW-DF2 made the structures, from the proposals of the learned potential PET-MAD. RPBE, BEEF-vdW and r²SCAN+rVV10 are single points on those, with all lengths scaled to each one's own lattice. The face is an ideal one, in a small cell with no other defect, and energies are electronic unless they say otherwise. The slab is Ni54, 10.1 Å thick with its lowest 18 atoms held, in a cell of 0.48 nm² by 23.6 Å. Its k-mesh is 3×3 for structures and 5×5 for energies, which are extrapolated from a Gaussian smearing of 0.2 eV, and have a dipole correction. The slab is a ferromagnet in every run, and rev-vdW-DF2's nonlocal term has its form for spin. Against rev-vdW-DF2's, lengths are +1.8% in RPBE, +1.2% in BEEF-vdW, -0.6% in r²SCAN+rVV10. The guest is counted from H2O less H2, in the gas, and the atom that it replaces from ferromagnetic solid Ni.", "search": "One Ni atom was replaced in each of 3 of its planes. At each site, PET-MAD relaxed 32 starts up to 1.5 Å off the site, and DFT the lowest one or two that stayed within 2.4 Å of it and left the other atoms on theirs. Any structure in which whole planes of the film had slid was set aside, even if lower, since these values are for the unfaulted film. The guest may be lower between the atoms, on top of the face, or where a neighbour has filled the site, none of which is sought here, and nor is any barrier.", "known_errors": ["Our check against measurements, mostly quoted ones, had only lone atoms in pure metals, with no halogen and only two on a lattice site. It added the interstitials' zero-point energies. For the deepest H's energy against the enthalpy of solution in the bulk, in 14 cases (H), rev-vdW-DF2 was off by a mean 0.11 eV (24% of their mean size), and by 21% in the changes between them, which met our mark. The first figure is 42% in RPBE, 52% in BEEF-vdW and 23% in r²SCAN+rVV10. For the face's state against the deepest, beside the enthalpy of segregation, in 15 cases (C, S, Si and H), rev-vdW-DF2 was off by a mean 0.29 eV (23% of their mean size), and by 56% in the changes between them, which missed our mark. The first figure is 25% in RPBE, 25% in BEEF-vdW and 30% in r²SCAN+rVV10. Those on a lattice site were off by 0.70 eV (50%) and 0.75 eV (79%), against measurements that we had marked beforehand as weak.", "In random samples, the differences between a case's states and tops moved by a mean 0.01 eV (1% of their mean size) and at most 0.10 eV, in 174 cases, with two more k-points each way in rev-vdW-DF2. Lone atoms' formation energies then moved by a mean 0.01 eV (1% of their mean size) and at most 0.14 eV, in 171 cases. The Bader charges' grid wasn't tested.", "Our DFT code, a second code with its own datasets, differed on the energies between states and tops by a mean 0.02 eV (1% of their mean size) and at most 0.14 eV, in 122 cases, and in r²SCAN+rVV10 by a mean 0.02 eV (1% of their mean size) and at most 0.15 eV, in 122 cases. It didn't repeat the formation energies.", "On lattice sites, a larger slab moved those differences in rev-vdW-DF2 by a mean 0.11 eV (13% of their mean size) and at most 0.53 eV, in 18 cases, and the formation energies by a mean 0.09 eV (5% of their mean size) and at most 0.59 eV, in 20 cases.", "Between the atoms, a larger slab moved those differences in rev-vdW-DF2 by a mean 0.08 eV (4% of their mean size) and at most 0.37 eV, in 9 cases, and the formation energies by a mean 0.05 eV (4% of their mean size) and at most 0.20 eV, in 9 cases.", "With three times the starts, on the same potential, 1 of 119 states and 1 of 15 tops were new or over 0.05 eV lower."], "sites": [{"site_under_the_outermost_atoms_Å": 0.0, "the_guest_lies": "beside or over the vacancy, rather than in it", "formation_energy_eV": {"rev-vdW-DF2": 1.29, "RPBE": 1.63, "BEEF-vdW": 1.38, "r²SCAN+rVV10": 1.38, "range": "0.34 eV, 24% of their mean size", "signs": "agree"}, "energy_over_that_at_4.0_Å_eV": {"rev-vdW-DF2": -1.72, "RPBE": -1.73, "BEEF-vdW": -1.7, "r²SCAN+rVV10": -1.63, "range": "0.10 eV, 6% of their mean size", "signs": "agree"}, "in_rev-vdW-DF2": {"move_off_the_site_Å": 1.28, "height_over_the_clean_face's_outermost_atoms_Å": 0.7, "nearest_neighbours_Å": {"Ni": [1.79, 1.91, 1.92]}, "bader_charge_e": -0.86, "largest_move_of_a_film_atom_Å": 0.38, "change_of_the_cell's_moment_μB": -0.4, "it_and_its_neighbours_Å": "O 0.00 0.00 0.70; Ni -0.84 -1.45 0.06; Ni -1.57 0.90 0.09; Ni 1.58 -0.90 0.08"}}, {"site_under_the_outermost_atoms_Å": 2.0, "the_guest_lies": "beside or over the vacancy, rather than in it", "formation_energy_eV": {"rev-vdW-DF2": 2.8, "RPBE": 3.12, "BEEF-vdW": 2.91, "r²SCAN+rVV10": 2.89, "range": "0.32 eV, 11% of their mean size", "signs": "agree"}, "energy_over_that_at_4.0_Å_eV": {"rev-vdW-DF2": -0.21, "RPBE": -0.23, "BEEF-vdW": -0.18, "r²SCAN+rVV10": -0.12, "range": "0.11 eV, 59% of their mean size", "signs": "agree"}, "in_rev-vdW-DF2": {"move_off_the_site_Å": 1.14, "height_over_the_clean_face's_outermost_atoms_Å": -0.85, "nearest_neighbours_Å": {"Ni": [1.79, 1.79, 1.79]}, "bader_charge_e": -0.84, "largest_move_of_a_film_atom_Å": 0.14, "change_of_the_cell's_moment_μB": -1.3, "it_and_its_neighbours_Å": "O 0.00 0.00 -0.85; Ni 1.34 -0.77 0.05; Ni -1.34 -0.77 0.04; Ni 0.00 1.55 0.04"}}, {"site_under_the_outermost_atoms_Å": 4.0, "the_guest_lies": "beside or over the vacancy, rather than in it", "formation_energy_eV": {"rev-vdW-DF2": 3.0, "RPBE": 3.35, "BEEF-vdW": 3.09, "r²SCAN+rVV10": 3.01, "range": "0.35 eV, 11% of their mean size", "signs": "agree"}, "in_rev-vdW-DF2": {"move_off_the_site_Å": 0.85, "height_over_the_clean_face's_outermost_atoms_Å": -3.72, "nearest_neighbours_Å": {"Ni": [1.88, 1.88, 1.88]}, "bader_charge_e": -0.85, "largest_move_of_a_film_atom_Å": 0.06, "change_of_the_cell's_moment_μB": -0.3, "it_and_its_neighbours_Å": "O 0.00 0.00 -3.72; Ni 0.54 -1.77 -4.02; Ni 1.81 0.42 -4.02; Ni 0.53 -0.31 -1.94"}}], "doubts": ["Some of these results are doubtful; see the notes after them."], "notes_on_the_results": {"doubts": ["The state at 0.0 Å isn't the lowest that was found. A structure with the guest over 2.4 Å from the site lies 0.52 eV lower, in rev-vdW-DF2 on the structures' mesh, and such structures weren't sought for themselves.", "The state at 2.0 Å isn't the lowest that was found. A structure with the guest over 2.4 Å from the site lies 1.49 eV lower, in rev-vdW-DF2 on the structures' mesh, and such structures weren't sought for themselves."]}, "run_times": ["rev-vdW-DF2 single points on a crystal at several volumes in VASP (1 atoms): 356 s on 16 vCPUs (AMD EPYC).", "RPBE single points on a crystal at several volumes in VASP (1 atoms): 41 s on 16 vCPUs (AMD EPYC).", "BEEF-vdW single points on a crystal at several volumes in VASP (1 atoms): 380 s on 16 vCPUs (AMD EPYC).", "r²SCAN+rVV10 single points on a crystal at several volumes in VASP (1 atoms): 106 s on 16 vCPUs (AMD EPYC).", "a search with the learned potential PET-MAD, 4 runs (54 atoms): 63 to 99 s each on 16 vCPUs (AMD EPYC).", "rev-vdW-DF2 relaxation of a slab in VASP, with the learned potential PET-MAD choosing the steps, 10 runs (54 atoms): 1,225 to 5,162 s each on 16 vCPUs (AMD EPYC, Intel Xeon).", "rev-vdW-DF2 single point on a slab in VASP, with Bader's charges by critic2, 6 runs (54 atoms): 1,518 to 4,289 s each on 16 vCPUs (AMD EPYC, Intel Xeon).", "RPBE, BEEF-vdW and r²SCAN+rVV10 single points on a slab in VASP, 4 runs (54 atoms): 7,144 to 14,018 s each on 16 vCPUs (AMD EPYC, Intel Xeon).", "rev-vdW-DF2 relaxation of a molecule, and its single points in four functionals, in VASP, 2 runs (2 to 3 atoms): 132 to 209 s each on 16 vCPUs (AMD EPYC)."]}